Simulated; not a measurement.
{"formula": "B2O3", "space_group": "Cmc2_1", "property": "point defect", "of": {"defect": "B vacancy"}, "method": {"name": "HSE06 supercell at one k-point, with the atoms held where r²SCAN left them after a search in PBEsol, and corrected for its size", "program": "VASP 6.6.1, with our DFT code for the band gap and the permittivities, and pydefect 0.10.1 for the correction"}, "notes": ["Charges from +3 to −3 were calculated, in a supercell of 120 atoms whose images lie 10.0 Å apart. There, at one mean-value k-point, away from Γ, VASP relaxed 61 defect structures with PBEsol, and then, with r²SCAN, the best at each charge that the defect held. A relaxation stops, often at its first step in the second functional, once it is predicted to gain under 4 meV more in the first or 8 meV in the second, and that gain is counted. One that runs out of steps may have up to 50 meV left. The size correction (after Kumagai and Oba) uses a static permittivity of 6.1 to 6.3 by axis.", "At a charge of −1 or above, the vacancy's holes can bond the anions around it in many ways. So further starting structures brought those anions together, or moved one towards the empty site. The most promising new structures, if any, were also relaxed in r²SCAN, and count where it finds them clearly lower. A still lower one isn't ruled out.", "Only the nearest neighbours are listed, so longer bonds may be left out.", "The remaining notes are on the crystal's structure and ground state.", "The measured crystal that matches it was made under high pressure, and may be only metastable at normal pressure.", "A real form can lie above another if it is made at high pressure or temperature. DFT can also misrank two forms, as r²SCAN puts rutile above anatase, and hcp Co above bcc.", "The gap in r²SCAN is typically 20 to 30% too narrow, by our tests."], "caution": "Some of these results are doubtful; see the notes after them.", "values": {"host_band_gap_eV": 10.64, "stable_charges": [2, 1, 0, -2, -3], "transition_levels": [{"charges": "+2/+1", "above_valence_band_eV": 0.54, "below_conduction_band_eV": 10.1}, {"charges": "+1/0", "above_valence_band_eV": 1.5, "below_conduction_band_eV": 9.14}, {"charges": "0/-2", "above_valence_band_eV": 2.36, "below_conduction_band_eV": 8.27}, {"charges": "-2/-3", "above_valence_band_eV": 4.95, "below_conduction_band_eV": 5.69}]}, "structure": {"cell": {"a": 7.809, "b": 4.617, "c": 4.132}, "sites": [["B", "8b", 0.1651, 0.1591, 0], ["O", "4a", 0, 0.2453, 0.9325], ["O", "8b", 0.2091, 0.1304, 0.3505]], "relaxed_in": "r²SCAN", "starting_structure": "a measured one from the Crystallography Open Database"}, "ground_state": {"method": "r²SCAN", "program": "our DFT code", "energy_above_hull_meV_per_atom": 11, "magnetic_order": "none"}, "notes_on_the_results": {"notes": ["VASP then ran HSE06 on seven of the defect's structures and on the perfect cell, with the atoms held. Those are the states that were stable in r²SCAN or might become so, and the hybrid hasn't tested any other charge. The valence-band top is the perfect cell's highest level, moved by r²SCAN's step from its k-point to the true top, and the gap of 10.6 eV is HSE06's by our DFT code.", "As the Fermi level rises through the gap, the defect's charge goes from +2 to +1, then 0, then −2, then −3. (+2/+1) lies 0.54 eV above the valence-band top and 10.10 eV below the conduction-band bottom. (+1/0) lies 1.50 eV above the valence-band top and 9.14 eV below the conduction-band bottom. (0/−2) lies 2.36 eV above the valence-band top and 8.27 eV below the conduction-band bottom. It takes more than one electron at once (negative U), and there the charge −1 lies 0.13 eV higher. (−2/−3) lies 4.95 eV above the valence-band top and 5.69 eV below the conduction-band bottom.", "Counting from the valence-band top, the study from r²SCAN's energies, in the same gap, has (+2/+1) at 0.89 eV; (+1/0) at 1.55 eV; (0/−1) at 2.10 eV; (−1/−2) at 2.60 eV; (−2/−3) at 4.93 eV.", "At a charge of −3, its 4 nearest O (at first 1.38 to 1.51 Å away) move about 0.2 Å outwards. At a charge of −2, with one unpaired electron and 83% of the atoms' spin on one O, its 4 nearest O (at first 1.38 to 1.51 Å away) move about 0.15 Å outwards. At a charge of 0, with one unpaired electron and 76% of the atoms' spin on one O, one O atom nearby moves 1.2 Å, and then has 1 O at 1.35 Å. At a charge of +1, one O atom nearby moves 1.2 Å, into the empty site, and then has 2 O at 1.42 to 1.51 Å. At a charge of +2, with one unpaired electron and 93% of the atoms' spin on three O, one O atom nearby moves 1.6 Å, and then has 1 O at 1.21 Å, while one other O atom moves 0.8 Å.", "At a charge of −1, HSE06 leaves a force of 1.3 eV/Å, net of any in the perfect cell, on an atom of a localised state that misses being stable by 0.13 eV, so that state might gain up to some tenths of an eV by relaxing.", "In the study in r²SCAN, the last hole at a charge of +2 is bound hardly more deeply, if at all, than one that traps itself in the perfect crystal, which gains 1.02 eV with its self-interaction avoided. So it may belong or pass to the host, and that charge may not be stable. HSE06 often makes so wide a gap too narrow, by a few tenths of an eV or, in the widest, by over 2 eV, so levels may lie further from one edge or both than is given, and one just inside the true gap may be missed.", "The remaining notes are on the crystal's structure and ground state.", "The crystal lies 11 meV per atom above another structure of this formula, a measured one (COD 1510796) in space group P3_121."], "on_the_method": {"known_error": "This sort of defect wasn't checked systematically, but donors' levels deeper than 0.1 eV were 0.3 eV from measured ones on average, and anion vacancies' 0.5 eV."}}, "run_times": {"this_property": ["Our DFT code, r²SCAN single point (10 atoms, 120 k-points): 6 s on 4 vCPUs (AMD EPYC).", "Our DFT code, HSE06 single point with band energies (10 atoms, 64 k-points, bands at 4 k-points): 16 s on 16 vCPUs (AMD EPYC).", "Our DFT code, r²SCAN single point with band energies (10 atoms, 7×7×7 k-mesh, bands at 4 k-points): 8 s on 4 vCPUs (AMD EPYC).", "Our DFT code, r²SCAN DFPT Γ-point phonons, permittivity and Born charges with their ground state (10 atoms, 120 k-points, further k-points of its own for the field's response): 11 s on 16 vCPUs (AMD EPYC).", "pydefect, finite-size charge corrections, 72 runs: 2 to 4 s each on 4 vCPUs, summing to 3.3 min.", "Its runs, timed or not, include those on the perfect crystal, and the semilocal search for the defect's structures."]}}